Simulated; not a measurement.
{"formula": "Ba4Ta2O9", "space_group": "P6_3/m", "property": "point defect", "of": {"defect": "Cl on O's site", "site": ["O", "12i", 0.1089, 0.3562, 0.6084]}, "method": {"name": "r²SCAN supercell at one k-point, searched from several starting structures in PBEsol, relaxed in VASP, given its energies by single points in our DFT code, corrected for its size, and set against HSE06's band edges", "program": "VASP 6.6.1 for the supercells' structures, with our DFT code for their energies, our DFT code for the band edges and the permittivity, and pydefect 0.10.1 for the correction", "known_error": "Twenty donors' levels were 0.15 eV from measured ones on average, but the seven deeper than 0.1 eV were 0.4 off and the worst 1.4; formation energies were 0.5 eV off for Schottky and Frenkel pairs, nearly all in halides, and a like calculation of neutral oxygen vacancies was 0.8 eV off. All those tests but the oxygen vacancies' had VASP's energies for the supercells, and not our DFT code's. The cells weren't relaxed again in our DFT code, which would usually change the energies only slightly. A capture's relaxation and emission peak are more sensitive to that."}, "notes": ["The remaining notes are on the crystal's structure and ground state.", "In a wide-gap oxide of Ti, V, Nb, Ta, Mo or W, the gap in r²SCAN is typically 0 to 15% below the measured edge of absorption, by our tests."], "caution": "Some of these results are doubtful; see the notes after them.", "structure": {"cell": {"a": 6.095, "c": 16.528}, "sites": [["Ba", "2a", 0, 0, 0.25], ["Ba", "2b", 0, 0, 0], ["Ba", "4f", "1/3", "2/3", 0.1336], ["Ta", "4f", "1/3", "2/3", 0.6596], ["O", "6h", 0.4738, 0.046, 0.25], ["O", "12i", 0.1089, 0.3562, 0.6084]], "relaxed_in": "r²SCAN", "starting_structure": "a calculated one from the Materials Project"}, "values": {"host_band_gap_eV": 5.59, "stable_charges": [1, 0, -1], "further_charges_may_be_stable": true, "transition_levels": [{"charges": "+1/0", "above_valence_band_eV": 4.35, "below_conduction_band_eV": 1.24}, {"charges": "0/-1", "above_valence_band_eV": 4.86, "below_conduction_band_eV": 0.73}], "formation_energy_with_fermi_level_at_valence_band_top_eV": {"+1": -2.18, "0": 2.18, "-1": 7.03}, "formation_energy_with_fermi_level_in_mid_gap_eV": 0.62, "growth_for_these_energies": {"favours_the_defect": "most", "chemical_potentials_from_elements_at_0_K_eV": {"Cl": -4.24, "O": -5.06}, "in_equilibrium_with": ["elemental Ta", "solid Ba₅Ta₄O₁₅ from the Materials Project", "solid Ba₅Ta₂O₉Cl₂ from the Materials Project"]}, "unpaired_electrons": {"+1": 0, "0": 1, "-1": 0}, "capture_of_a_carrier": {"charge_before": 0, "captures": "hole", "zero_phonon_line_eV": 4.35, "relaxation_energy_eV": 1.17, "mean_phonon_energy_meV": 53, "huang_rhys_factor": null, "classical_barrier_to_nonradiative_capture_eV": 2.18, "emission_peak_if_radiative_eV": 3.19, "emission_width_at_300_K_eV": 0.67}}, "ground_state": {"method": "r²SCAN", "program": "our DFT code", "energy_above_hull_meV_per_atom": 0, "magnetic_order": "none"}, "notes_on_the_results": {"notes": ["Charges from +1 to −3 were calculated, in a supercell of 90 atoms whose images lie 10.6 Å apart. There, at one mean-value k-point, away from Γ, VASP relaxed 19 defect structures with PBEsol, and then, with r²SCAN, the best at each charge that the defect held. A relaxation stops, often at its first step in the second functional, once it is predicted to gain under 4 meV more in the first or 8 meV in the second, and that gain is counted. One that runs out of steps may have up to 50 meV left. The size correction (after Kumagai and Oba) uses a static permittivity of 13.6 to 18.7 by axis. Of two sites it is on the one that is lowest at a charge of +1, by 0.36 eV in PBEsol. Its other charges were started only there, and on another site its levels may differ.", "Aligned by the mean electrostatic potential, HSE06's valence-band top lies 0.73 eV below r²SCAN's, and its conduction-band bottom 0.30 eV above r²SCAN's, whose gap is 4.55 eV with the supercell's settings. These values leave out spin–orbit coupling, which hardly changes the ground state's gap. Unless it is said below, a deep level stays put while those edges move, so its depth changes by that edge's shift.", "The formation energies and levels are from single points in our DFT code with r²SCAN, at the same k-point, on the structures that VASP relaxed: the perfect cell's and the defect's at charges of +1, 0, −1, −2 and −3. The elements' energies are our DFT code's too, as the chemical potentials are. The structures, the spins, the orbitals that decide which states count and the relaxation that follows a capture are VASP's. So are r²SCAN's own gap and band edges above, and the energy by which the perfect crystal traps a carrier, which therefore compares only roughly with the energies here.", "At a charge of +1, it has 1 Ta at 2.59 Å, 3 Ba at 2.96 to 3.25 Å and 2 O at 2.98 to 3.02 Å, where O had 1 Ta at 1.89 Å, 2 Ba at 2.63 to 2.66 Å and 2 O at 2.93 Å, and lies 1.2 Å off the site. At a charge of 0, with one unpaired electron and 70% of the atoms' spin on one Ta, it has 1 Ta at 2.64 Å, 3 O at 2.85 to 3.19 Å and 4 Ba at 3.01 to 3.31 Å, where O had 1 Ta at 1.89 Å, 2 Ba at 2.63 to 2.66 Å and 2 O at 2.93 Å, and lies 1.6 Å off the site. At a charge of −1, it has 1 Ta at 2.62 Å, 3 O at 2.79 to 3.15 Å and 4 Ba at 2.99 to 3.21 Å, where O had 1 Ta at 1.89 Å, 2 Ba at 2.63 to 2.66 Å and 2 O at 2.93 Å, and lies 1.8 Å off the site. At a charge of −3, it has 1 Ta at 2.62 Å, 3 Ba at 3.04 to 3.24 Å and 2 O at 3.07 Å, where O had 1 Ta at 1.89 Å, 2 Ba at 2.63 to 2.66 Å and 2 O at 2.93 Å, and lies 1.1 Å off the site.", "At a charge of 0 the defect can capture a hole from the valence-band top, which frees 4.35 eV. The atoms then move, by 6.7 amu^½ Å in mass-weighted distance, and give 1.17 eV to phonons, so the emission peaks at 3.19 eV. Of that relaxation, 0.29 eV is the correction for the cell's size, mostly for the ions' polarisation beyond it. The motion and its forces are only those within the cell. By the forces that set off that motion, the phonons' mean energy is 53 meV, and so the Huang–Rhys factor is 22. That makes the band 0.59 eV wide at half its height in the cold, and 0.67 eV at 300 K. The two states' parabolas cross 2.2 eV up, which is the classical barrier to capture without light. Any error in HSE06's gap passes into these energies. Stiff modes rule the phonons' mean energy, and far softer ones the atoms' motion, so that Huang–Rhys factor can't be trusted. The hole is taken from its band's edge, though by this method it first traps itself in this crystal, by 0.89 eV, which would lower the zero-phonon line by as much. In our tests in GaN, this method's emission peaks were 0.15 to 0.9 eV too low.", "At a charge of −3, but for the move of the conduction-band bottom to HSE06's, electrons are bound hardly more deeply than in the perfect crystal, if at all, and may lie on the host. So that charge isn't counted. Whether a charge more negative than −1 is stable isn't known, since that turns on an energy that this method can't give.", "These numbers aren't settled, and are only for information. With the Fermi level at the valence-band top, the formation energy came out at 12.27 eV at a charge of −2 and 17.46 eV at −3. Counted from the valence-band top, the runs put the level (−1/−3) at 5.21 eV.", "Cl₂ and O₂ are taken as no richer than at 1000 K and 1 bar, and all else is at 0 K. With the Fermi level less than 2.18 eV above the valence-band top its energy is below zero, so it would form until it had pushed the Fermi level back. The supercell's shape and volume were held, and the strain around this Cl reaches its images, so the formation energies may be too high or too low.", "By this method, the last electron at a charge of −1 is bound hardly more deeply, if at all, than one that traps itself in the perfect crystal, which gains 0.61 eV with its self-interaction avoided. So it may belong or pass to the host, and that charge may not be stable. Only the nearest neighbours are listed, so longer bonds may be left out. In such a compound of Ta, HSE06's gap may be too wide as well as too narrow, and the levels' depths err with it. The edges' error also passes into the formation energies of charged states, and of those with a shallow or localised carrier.", "The remaining notes are on the crystal's structure and ground state.", "The crystal's relaxation began in space group P2_1/c with 60 atoms in the primitive cell, and ended within 0.03 Å of the higher symmetry of space group P6_3/m."]}, "run_times": {"this_property": ["Our DFT code, HSE06 single point with band energies (30 atoms, 18 k-points, bands at 1 k-point): 2.2 min on 16 vCPUs (AMD EPYC).", "Our DFT code, r²SCAN single point with band energies (30 atoms, 50 k-points, bands at 4 k-points): 20 s on 4 vCPUs (AMD EPYC).", "Our DFT code, r²SCAN DFPT Γ-point phonons, permittivity and Born charges with their ground state (30 atoms, 32 k-points, further k-points of its own for the field's response): 2.1 min on 16 vCPUs (AMD EPYC).", "pydefect, finite-size charge corrections, 22 runs: 2 to 3 s each on 4 vCPUs (AMD EPYC), summing to 63 s.", "Our DFT code, r²SCAN single point, 6 runs (90 atoms, 1 k-point): from 35 s to 4.3 min (spin-polarised, charged cell) on 4 vCPUs (Intel Xeon), summing to 14 min.", "Its runs, timed or not, include those on the perfect crystal, and any on an element, but not those behind its hull of competing phases."]}}